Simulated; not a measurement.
{"formula": "BaSrCa2Ni", "space_group": "P4/mmm", "property": "magnetic moments under pressure", "method": {"name": "r²SCAN, from cells of slightly less and more volume with the shape and atoms relaxed, at 0 K", "program": "dft", "known_error": "In our tests of r²SCAN on three strongly magnetic metals, the net moment's fall with pressure was within 12% of the measured one in two of them, but three times too small in YFe₂, and in 29 crystals whose d ln m/d ln V was 1 or more, another meta-GGA found no magnetic order in half, and typically differed by a factor of two in the rest."}, "notes": ["The remaining notes are on the crystal's structure and ground state.", "r²SCAN can give a metal moments that are too large, or that the real one lacks, and can choose the wrong order."], "structure": {"cell": {"a": 5.789, "c": 5.949}, "sites": [["Ba", "1a", 0, 0, 0], ["Sr", "1c", 0.5, 0.5, 0], ["Ca", "2e", 0, 0.5, 0.5], ["Ni", "1d", 0.5, 0.5, 0.5]], "relaxed_in": "r²SCAN", "starting_structure": "a calculated one from the Alexandria database"}, "values": {"log_moment_slope_with_log_volume": 0.78, "hydrostatic_bulk_modulus_GPa": 20.5}, "ground_state": {"method": "r²SCAN", "program": "dft", "energy_above_hull_meV_per_atom": 78, "magnetic_order": "ferromagnetic"}, "notes_on_the_results": {"notes": ["With 2% less and more volume (steps of 0.02 in ln V), and the shape and atoms relaxed, in the same magnetic order, the pressure changes by +0.42 and −0.40 GPa, which is a bulk modulus of 20.5 GPa. Each 1% of volume changes a by 0.33% and c by 0.35%.", "The integral of the spin density's size, which is 0.44 μB per atom, changes by −1.60% when squeezed and by +1.50% when stretched, so d ln m/d ln V is 0.78. The net moment changes by +0.011 and −0.011 μB per formula unit."]}, "run_times": {"this_property": ["r²SCAN relaxation in a fixed cell, 5 runs (5 atoms, 432 k-points, spin-polarised, 1 step): 13 to 27 s each on 16 vCPUs (Intel Xeon), summing to 1.7 min."]}}